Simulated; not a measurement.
{"material": "amorphous Al₅₉Si₂₂B₁₉ oxide", "family": "silicate glasses and oxynitrides", "design": {"base": "Al", "second": "B", "second_percent": 19, "third": "Si", "third_percent": 22, "fourth": null, "fourth_percent": 0, "nitrogen": 0}, "nominal_atomic_percent": {"Al": 22.61, "B": 7.28, "O": 61.69, "Si": 8.43}, "method": "One cell of this glass, which learned potentials quenched from the melt and DFT then relaxed. One cell's values scatter about the glass's. Springs kept the hot anions from pairing. So fast a quench leaves more disorder than a real glass has, and the composition may really crystallise or unmix. VASP then calculated the cells in r²SCAN+rVV10 at one k-point, without spin. A cell counts as relaxed if no force is over 0.15 eV/Å. A learned potential proposes how the ions follow a strain or a field, and directions in which it slides are pinned. That can leave one cell's modulus a fifth too high. The moduli are Voigt's averages, an upper bound. Neighbours are counted within 1.32 times the cation's usual distance to its three nearest anions, and their means are over the cations. The mean bond length averages each kind of bond's median. The formation energy is from the elements' crystals and molecules, whose runs had their own cutoff and k-meshes, with no correction. The electrons' responses are plain r²SCAN's. The spectrum is of independent electrons on a finer mesh, with the empty bands raised by HSE06's shift. Tauc's line is fitted where α is 30,000 to 200,000 per cm, and no gap is given where it ends well below the cells' lowest transitions. The index is at 633 nm, from ε∞ in a finite field, with that spectrum's dispersion.", "check_against_measurements": {"summary": "Against measurements on dense films and bulk glasses of oxides and oxynitrides, this method's mean error, and its root-mean-square error in a change, were: density 1% low and 5% (45 cases); Young's modulus 18% low and 21% (29 cases); index 1% high and 3% (34 cases); dielectric constant κ 3% low and 37% (76 cases); Tauc gap 13% low and 23% (31 cases, and 1 with no value). Over amorphous materials of all sorts, they were 1% high and 2% for 50 bond lengths, and 1% high and 13% for 53 coordination numbers. No formation energy or thermal conductivity was compared.", "properties": {"density": {"bar": "met", "least_change_taken_as_resolved": "12%"}, "Young's modulus": {"bar": "missed, with an error in a change of 21% (23% among films), against a bar of 11% and 64% for predicting no change", "least_change_taken_as_resolved": "26%"}, "refractive index": {"bar": "missed, with an error in a change of 4.1% among films, against a bar of 3.5% and 19% for predicting no change", "least_change_taken_as_resolved": "7%"}, "dielectric constant κ": {"bar": "missed, with an error in a change of 37% (45% among films), against a bar of 15% and 90% for predicting no change", "least_change_taken_as_resolved": "57%"}, "Tauc gap": {"bar": "missed, with an error in a change of 23%, against a bar of 9% and 39% for predicting no change", "least_change_taken_as_resolved": "26%"}, "mean bond length": {"bar": "missed, with an error in a change of 2.7% among films, against a bar of 2% and 22% for predicting no change", "least_change_taken_as_resolved": "4%"}, "mean coordination number": {"bar": "missed, with an error in a change of 13% (15% among films), against a bar of 10% and 69% for predicting no change", "least_change_taken_as_resolved": "17%"}}}, "atoms_in_the_cell": {"Al": 23, "B": 7, "O": 63, "Si": 9}, "density_g_per_cm3": 2.758, "youngs_modulus_gpa": 95.834, "mean_coordination": 4.128, "mean_bond_length_angstrom": 1.705, "formation_energy_ev_per_atom": -3.004, "static_dielectric_constant": 7.303, "refractive_index": 1.601, "tauc_gap_ev": 6.203, "bulk_modulus_gpa": 64.924, "shear_modulus_gpa": 38.212, "electronic_dielectric_constant": 2.531, "hse06_gap_between_levels_at_gamma_ev": 5.415, "failures": [], "structure_from_the_learned_potential": {"cubic_cell_side_angstrom": 10.562, "positions_angstrom": {"Al": [[2.321, 2.335, 6.01], [3.465, 9.542, 1.75], [1.513, 6.939, 2.085], [1.036, 9.813, 6.235], [9.306, 9.179, 8.345], [4.794, 0.431, 4.292], [7.513, 4.236, 6.497], [3.445, 6.282, 4.37], [9.613, 8.571, 3.079], [1.956, 9.579, 9.296], [5.076, 8.135, 5.587], [5.92, 1.197, 1.849], [9.002, 7.584, 0.692], [6.826, 3.062, 3.744], [9.817, 0.979, 9.692], [1.371, 4.959, 4.953], [9.881, 3.039, 4.87], [6.502, 8.841, 2.675], [9.547, 5.901, 6.349], [6.63, 10.272, 6.782], [8.919, 2.747, 1.595], [4.631, 6.764, 1.353], [3.422, 3.116, 9.351]], "B": [[10.445, 4.72, 0.076], [6.159, 3.511, 8.832], [9.189, 0.51, 6.089], [5.611, 5.664, 3.915], [2.666, 1.045, 7.81], [9.658, 3.769, 8.521], [2.588, 8.95, 4.022]], "O": [[7.002, 6.471, 8.699], [6.604, 0.676, 0.369], [6.984, 5.887, 3.498], [7.786, 6.009, 5.971], [2.489, 2.462, 0.108], [1.992, 0.691, 6.624], [9.66, 2.466, 8.799], [0.926, 5.502, 0.554], [6.381, 8.871, 9.684], [1.564, 1.144, 2.197], [6.282, 3.598, 7.465], [3.732, 2.004, 5.059], [10.329, 4.701, 9.274], [2.976, 4.773, 9.352], [1.788, 6.072, 6.374], [10.003, 10.251, 3.075], [8.155, 6.097, 0.533], [9.759, 1.284, 0.919], [5.38, 2.011, 3.524], [1.717, 6.969, 9.047], [8.099, 8.5, 2.027], [3.068, 0.272, 8.76], [9.119, 4.333, 7.335], [7.647, 8.8, 7.444], [1.748, 8.734, 7.476], [2.935, 6.606, 0.855], [3.216, 4.476, 4.827], [5.521, 4.191, 4.084], [10.003, 1.486, 5.688], [5.114, 2.957, 9.453], [5.552, 5.892, 0.24], [1.116, 3.197, 5.191], [9.876, 9.964, 6.709], [3.296, 3.123, 2.577], [9.714, 4.035, 0.924], [5.272, 10.018, 5.675], [10.234, 7.194, 7.264], [4.572, 6.02, 2.943], [3.456, 8.021, 4.826], [4.104, 0.834, 1.488], [6.168, 10.477, 3.061], [9.381, 8.153, 9.716], [7.168, 4.092, 9.632], [1.783, 6.035, 3.586], [9.881, 2.368, 3.112], [5.156, 6.286, 5.153], [3.445, 10.105, 3.595], [0.345, 10.309, 9.138], [5.265, 7.984, 7.327], [8.407, 0.033, 9.212], [6.068, 0.463, 8.229], [5.017, 8.446, 1.764], [2.576, 9.273, 0.282], [6.614, 8.199, 4.432], [7.282, 2.598, 2.12], [2.387, 8.365, 2.689], [9.13, 7.531, 4.425], [2.819, 2.449, 7.76], [7.989, 3.333, 5.005], [10.432, 7.577, 1.856], [10.126, 4.938, 4.997], [7.865, 0.535, 5.924], [1.366, 9.222, 4.68]], "Si": [[6.513, 7.953, 8.325], [7.651, 6.915, 4.566], [4.074, 3.271, 4.014], [2.861, 1.924, 1.548], [6.982, 5.644, 10.124], [2.213, 5.887, 10.129], [6.773, 10.48, 9.558], [1.294, 7.141, 7.481], [10.549, 0.994, 2.402]]}}, "structure_relaxed_by_dft": {"cubic_cell_side_angstrom": 10.562, "positions_angstrom": {"Al": [[2.322, 2.338, 6.016], [3.469, 9.535, 1.755], [1.508, 6.928, 2.07], [1.028, 9.819, 6.232], [9.3, 9.168, 8.335], [4.789, 0.435, 4.298], [7.518, 4.236, 6.495], [3.447, 6.275, 4.35], [9.622, 8.574, 3.091], [1.965, 9.582, 9.294], [5.062, 8.129, 5.595], [5.918, 1.198, 1.85], [9.007, 7.599, 0.699], [6.829, 3.06, 3.74], [9.822, 0.978, 9.679], [1.365, 4.956, 4.946], [9.876, 3.039, 4.858], [6.507, 8.851, 2.686], [9.557, 5.906, 6.348], [6.619, 10.269, 6.778], [8.912, 2.75, 1.585], [4.64, 6.764, 1.351], [3.418, 3.117, 9.347]], "B": [[10.441, 4.733, 0.091], [6.163, 3.504, 8.843], [9.18, 0.506, 6.079], [5.619, 5.662, 3.918], [2.679, 1.031, 7.801], [9.662, 3.774, 8.523], [2.581, 8.944, 4.018]], "O": [[7.011, 6.462, 8.701], [6.607, 0.666, 0.376], [6.995, 5.889, 3.498], [7.789, 6.008, 5.975], [2.483, 2.457, 0.099], [1.989, 0.691, 6.616], [9.662, 2.469, 8.8], [0.931, 5.526, 0.562], [6.381, 8.867, 9.682], [1.564, 1.144, 2.196], [6.295, 3.595, 7.475], [3.731, 1.999, 5.06], [10.332, 4.707, 9.284], [2.971, 4.773, 9.344], [1.739, 6.054, 6.385], [9.995, 10.256, 3.069], [8.18, 6.1, 0.531], [9.76, 1.291, 0.908], [5.375, 2.016, 3.524], [1.717, 6.976, 9.047], [8.1, 8.499, 2.038], [3.1, 0.246, 8.736], [9.126, 4.345, 7.335], [7.635, 8.797, 7.438], [1.742, 8.738, 7.473], [2.948, 6.611, 0.848], [3.214, 4.478, 4.826], [5.523, 4.19, 4.09], [9.993, 1.488, 5.682], [5.111, 2.956, 9.464], [5.57, 5.893, 0.246], [1.114, 3.196, 5.19], [9.867, 9.96, 6.708], [3.293, 3.13, 2.57], [9.72, 4.052, 0.95], [5.257, 10.01, 5.682], [10.211, 7.217, 7.279], [4.578, 6.016, 2.937], [3.446, 8.007, 4.829], [4.105, 0.838, 1.495], [6.163, 10.481, 3.07], [9.398, 8.165, 9.723], [7.18, 4.08, 9.653], [1.782, 6.026, 3.576], [9.874, 2.373, 3.106], [5.154, 6.283, 5.154], [3.447, 10.099, 3.594], [0.362, 10.318, 9.129], [5.249, 7.96, 7.333], [8.412, 0.028, 9.206], [6.074, 0.467, 8.228], [5.026, 8.445, 1.771], [2.587, 9.285, 0.28], [6.604, 8.199, 4.438], [7.275, 2.597, 2.113], [2.386, 8.353, 2.682], [9.13, 7.543, 4.437], [2.819, 2.446, 7.762], [7.99, 3.332, 5.003], [10.431, 7.583, 1.862], [10.118, 4.94, 4.986], [7.852, 0.517, 5.906], [1.354, 9.217, 4.678]], "Si": [[6.506, 7.94, 8.324], [7.653, 6.918, 4.574], [4.076, 3.268, 4.011], [2.858, 1.924, 1.546], [7.001, 5.639, 10.13], [2.222, 5.893, 10.126], [6.777, 10.479, 9.558], [1.276, 7.15, 7.487], [10.543, 1.0, 2.394]]}}, "run_times": ["melt and quench on the learned potential PET-MAD-S 1.6 (with VASP's single points, to correct its pressure), 6 runs (99 to 102 atoms): 7,886 to 8,483 s each on 4 vCPUs (AMD EPYC).", "r²SCAN+rVV10 relaxation in VASP, 6 runs (99 to 102 atoms): 279 to 523 s each on 16 vCPUs (AMD EPYC, Intel Xeon).", "r²SCAN response to a field in VASP, 4 runs (99 to 102 atoms): 421 to 1,590 s each on 16 vCPUs (AMD EPYC, Intel Xeon).", "r²SCAN+rVV10 force constants in VASP, 4 runs (99 to 102 atoms): 313 to 866 s each on 16 vCPUs (AMD EPYC, Intel Xeon).", "r²SCAN+rVV10 elastic constants in VASP, 6 runs (99 to 102 atoms): 486 to 1,091 s each on 16 vCPUs (AMD EPYC, Intel Xeon).", "HSE06 levels in VASP, 4 runs (99 to 102 atoms): 101 to 163 s each on 16 vCPUs (AMD EPYC, Intel Xeon).", "r²SCAN optical spectrum in VASP, 4 runs (99 to 102 atoms): 418 to 602 s each on 16 vCPUs (AMD EPYC, Intel Xeon)."]}